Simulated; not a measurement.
{"formula": "CsBr", "space_group": "Pm-3m", "property": "relaxed structure and ground state", "method": {"name": "optB86b-vdW", "program": "VASP 6.6.1", "in_general": "The crystal is relaxed with density functional theory in VASP, a plane-wave PAW code, using optB86b-vdW, a nonlocal van der Waals functional, with spin. DFT starts from a learned potential's guess (PET-MAD or PET-OMat) where that lies near the starting structure, and from the starting structure too where the guess goes far. A few collinear magnetic orders are tried wherever a moment survives, and the relaxation keeps the starting symmetry unless such an order lowers it. All this is at 0 K, for perfectly ordered crystals, without zero-point energy, spin–orbit coupling or a Hubbard U. VASP gives the energies, forces and stresses, and our own optimiser moves the atoms and the cell, with the stress corrected for the finite cutoff."}, "structure": {"cell": {"a": 4.263}, "sites": [["Cs", "1a", 0, 0, 0], ["Br", "1b", 0.5, 0.5, 0.5]], "relaxed_in": "optB86b-vdW", "starting_structure": "a measured one from the Crystallography Open Database", "before_relaxation": {"space_group": "Pm-3m", "cell": {"a": 4.286}, "sites": [["Cs", "1a", 0, 0, 0], ["Br", "1b", 0.5, 0.5, 0.5]]}}, "values": {"volume_Å3_per_atom": 38.72, "density_g_per_cm3": 4.56, "formation_energy_eV_per_atom": -1.891, "band_gap_eV": 4.53, "least_direct_gap_eV": 4.53, "magnetic_order": "none"}, "measured": ["Measured at an unlisted temperature: a = 4.286 Å (Wyckoff, Crystal Structures, volume 1, 1963; COD 9008788). That cell is probably in the old kX units, and so may be 0.2% too short. The relaxed volume is 1.6% smaller."], "notes_on_the_results": {"notes": ["Relaxed CsBr: space group Pm-3m, 2 atoms in the primitive cell, 38.72 Å³ per atom, 4.56 g/cm³", "Neighbours: Cs has 8 Br at 3.69 Å [CsBr₈ cube]. Br has 8 Cs at 3.69 Å.", "Formation energy: −1.891 eV per atom, from bcc Cs (space group Im-3m) and solid Br₂ (space group Cmce).", "Magnetism: no moments survive from a start with parallel spins.", "Band gap (optB86b-vdW): 4.53 eV, direct, at Γ."]}, "run_times": {"this_calculation": ["The learned potential PET-MAD, first guess at the structure, which DFT may not use (2 atoms): 14 s on 4 vCPUs (Intel Xeon).", "VASP, optB86b-vdW single point (2 atoms, 54 k-points, spin-polarised, light settings): 12 s on 16 vCPUs (AMD EPYC).", "The learned potential PET-OMat, finite-difference Hessian to precondition DFT's relaxation, 2 runs (2 atoms): 9 to 11 s each on 4 vCPUs (AMD EPYC).", "VASP, optB86b-vdW relaxation, 2 runs (2 atoms): 25 s (256 k-points, 3 steps) and 35 s (54 k-points, 4 steps) on 16 vCPUs.", "VASP, optB86b-vdW single point with band energies (2 atoms, 108 k-points, bands at 53 k-points): 25 s on 16 vCPUs (AMD EPYC).", "Together these used 28 vCPU-minutes."]}}